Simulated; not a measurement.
{"formula": "Ca2FeIr3Ge4", "space_group": "P-4m2", "property": "Bader charges", "method": {"name": "r²SCAN, with Bader's analysis of the density", "program": "our DFT code", "known_error": "In our tests on over 100 crystals, our DFT code's and VASP's mean charges of an element differed by 0.01 e in the median, and by about 0.3 e at most, in perchlorates, where our DFT code's match a calculation with all the electrons."}, "notes": ["Sites are numbered by element in the order of the structure's list, and are given only where an element's atoms differ by 0.05 e or more.", "A Bader charge is not an oxidation state: in a salt it's usually smaller, and in an alloy it also counts how the atoms share the space.", "Our own script averages the atoms' charges, and gives any maximum of the density on a bond between two like atoms of a non-metal or metalloid to those atoms.", "Electrons between the atoms, as in an electride, count as an atom's unless the density has a maximum there.", "The values leave out spin–orbit coupling.", "The remaining notes are on the crystal's structure and ground state.", "r²SCAN puts the magnetic metals Cr, Fe and Co too low in energy beside many of their compounds, so one that has been made can seem unstable, most of all where that element is among its competing phases.", "r²SCAN can give a metal moments that are too large, or that the real one lacks, and can choose the wrong order."], "caution": "The crystal's structure or ground state is in some doubt; see the notes after the results.", "values": {"mean_charges_e": {"Ca": 1.43, "Fe": 0.35, "Ir": -1.26, "Ge": 0.14}, "charges_of_unlike_sites_e": {"Ir1": -1.12, "Ir2": -1.33, "Ge1": 0.46, "Ge2": 0.46, "Ge3": -0.18}, "mean_basin_volumes_Å3": {"Ca": 13.1, "Fe": 13.8, "Ir": 24.3, "Ge": 16.4}}, "structure": {"cell": {"a": 4.121, "c": 10.513}, "sites": [["Ca", "2g", 0, 0.5, 0.2487], ["Fe", "1a", 0, 0, 0], ["Ir", "1b", 0.5, 0.5, 0], ["Ir", "2g", 0, 0.5, 0.6296], ["Ge", "1c", 0.5, 0.5, 0.5], ["Ge", "1d", 0, 0, 0.5], ["Ge", "2g", 0, 0.5, 0.8668]], "relaxed_in": "r²SCAN", "starting_structure": "a calculated one from the Alexandria database"}, "ground_state": {"method": "r²SCAN", "program": "our DFT code", "energy_above_hull_meV_per_atom": 87, "magnetic_order": "antiferromagnetic"}, "notes_on_the_results": {"notes": ["The remaining notes are on the crystal's structure and ground state.", "In its magnetic order, a distortion strains the crystal by up to 0.7% and shifts atoms by up to 0.01 Å, which is averaged out in the structure that is given."]}, "run_times": {"this_property": ["Our DFT code, r²SCAN single point with Bader charges (20 atoms, 240 k-points, spin-polarised): 76 s on 16 vCPUs (AMD EPYC)."]}}